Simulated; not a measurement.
{"formula": "Co5Ni6Pd", "space_group": "Cmmm", "property": "electric field gradients and quadrupole couplings", "method": {"name": "r²SCAN", "program": "our DFT code", "known_error": "In our tests on 74 crystals, none a known magnet or with a U, 83 quadrupole couplings lay typically 10% from the measured ones, but small ones can be far off, and in four salts with nearly degenerate d orbitals Fe's Mössbauer splittings were mostly 1.6 to 3 times too large."}, "notes": ["The gradients are for atoms at rest. Vzz is the tensor's principal value of largest size. A coupling is the size of eQVzz/h, for the isotope's tabulated quadrupole moment Q (Stone, IAEA, INDC(NDS)-0833, 2021). A site's number counts its element's sites in the structure's order.", "The gradient at Pd is what is left of large parts that cancel. In our repeats of gradients over 0.3 × 10²¹ V/m² that passed our other checks, our DFT code's and VASP's sizes differed by over a quarter at 3 of 36 sites of Pd and 12 of 55 of Pt.", "The gradients are those of the magnetic state, whose order, uneven filling of the orbitals or slight distortion can give a site a gradient or an asymmetry that the structure's symmetry forbids. Where it makes a site's atoms differ, the largest is given. An NQR line leaves out the hyperfine field of that order, which would split it.", "The remaining notes are on the crystal's structure and ground state.", "r²SCAN puts the magnetic metals Cr, Fe and Co too low in energy beside many of their compounds, so one that has been made can seem unstable, most of all where that element is among its competing phases.", "r²SCAN can give a metal moments that are too large, or that the real one lacks, and can choose the wrong order."], "caution": "Some of these results are doubtful; see the notes after them.", "structure": {"cell": {"a": 3.518, "b": 10.4, "c": 7.229}, "sites": [["Co", "2a", 0, 0, 0], ["Co", "4i", 0, 0.3343, 0], ["Co", "4j", 0, 0.3229, 0.5], ["Ni", "4l", 0, 0.5, 0.2425], ["Ni", "8n", 0, 0.1691, 0.2436], ["Pd", "2d", 0, 0, 0.5]], "relaxed_in": "r²SCAN", "starting_structure": "a calculated one from the Alexandria database"}, "values": {"sites": {"Co1": {"Vzz_1e21_V_per_m2": 0.85, "asymmetry": 0.53, "Vzz_axis": "along b", "isotope": "59Co", "quadrupole_coupling_size_MHz": 8.63, "highest_NQR_line_MHz": 1.79}, "Co2": {"Vzz_1e21_V_per_m2": -3.51, "asymmetry": 0.24, "Vzz_axis": "along c", "isotope": "59Co", "quadrupole_coupling_size_MHz": 35.6, "highest_NQR_line_MHz": 7.59}, "Co3": {"Vzz_1e21_V_per_m2": 1.22, "asymmetry": 0.27, "Vzz_axis": "along b", "isotope": "59Co", "quadrupole_coupling_size_MHz": 12.4, "highest_NQR_line_MHz": 2.63}, "Ni1": {"Vzz_1e21_V_per_m2": -1.27, "asymmetry": 0.89, "isotope": "61Ni", "quadrupole_coupling_size_MHz": 4.97, "highest_NQR_line_MHz": 2.8}, "Ni2": {"Vzz_1e21_V_per_m2": -0.75, "asymmetry": 0.23, "isotope": "61Ni", "quadrupole_coupling_size_MHz": 2.95, "highest_NQR_line_MHz": 1.49}, "Pd": {"Vzz_1e21_V_per_m2": 0.71, "asymmetry": 0.2, "isotope": "105Pd", "quadrupole_coupling_size_MHz": 11.3, "highest_NQR_line_MHz": 3.38}}}, "ground_state": {"method": "r²SCAN", "program": "our DFT code", "energy_above_hull_meV_per_atom": 33, "magnetic_order": "ferromagnetic"}, "notes_on_the_results": {"notes": ["By Löwdin's projections, Co1's d orbitals hold 7.74 electrons, and dxy + dx²−y² − (dxz + dyz)/2 − dz² is +0.02, with z along the axis of Vzz; Co2's d orbitals hold 7.72 electrons, and dxy + dx²−y² − (dxz + dyz)/2 − dz² is −0.12, with z along the axis of Vzz; Co3's d orbitals hold 7.70 electrons, and dxy + dx²−y² − (dxz + dyz)/2 − dz² is +0.05, with z along the axis of Vzz. These counts move charge from anions to cations, so they compare only between sites with like neighbours, and to about 0.03 electron. A positive imbalance makes Vzz more positive, but uneven p orbitals, which aren't counted, often outweigh it.", "The gradient at Ni1 and Ni2 is less sure than the known error says. In our repeats of gradients over 0.3 × 10²¹ V/m² that passed our other checks, our DFT code's and VASP's sizes differed by over a quarter at 17 of 48 sites of Ni and 12 of 44 of Ir, against 4% of all others.", "At Ni1, Ni2 and Pd, a coarser mesh of k-points may change the gradient by up to a quarter, or by 0.04 × 10²¹ V/m² where it is small.", "Where the asymmetry is near 1, Vzz's sign and axis say little."]}, "run_times": {"this_property": ["Our DFT code, r²SCAN single point with electric field gradients, 2 runs (12 atoms, spin-polarised): 72 s (750 k-points) and 2.5 min (1,296 k-points) on 16 vCPUs (AMD EPYC).", "Our DFT code, r²SCAN single point (12 atoms, 750 k-points, spin-polarised): 2.1 min on 16 vCPUs (AMD EPYC).", "Together these used 93 vCPU-minutes."]}}